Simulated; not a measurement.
{"formula": "CaPtF6", "space_group": "P-31c", "property": "band gap under pressure", "method": {"name": "r²SCAN, from cells of slightly less and more volume with the shape and atoms relaxed, at 0 K", "program": "dft", "known_error": "In our tests of r²SCAN on nine mostly stiff crystals without moments, the gap's dE/d ln V was on average 1.0 eV from the measured one and its dE/dP 7 meV per GPa, though a soft crystal's error per GPa can be many times that."}, "notes": ["The slopes leave out spin–orbit coupling, which can change them.", "The remaining notes are on the crystal's structure and ground state.", "In our tests on compounds of Rh, Ir, Pd, Pt or Au with oxygen or a halogen, the gap in r²SCAN was typically 30 to 50% narrower than HSE06's, which may itself be too wide.", "With spin–orbit coupling a gap in r²SCAN is usually too narrow, so it needn't be nearer the real one than the gap without."], "caution": "Some of these results are doubtful; see the notes after them.", "values": {"gap_slope_with_pressure_meV_per_GPa": 5.3, "gap_slope_with_log_volume_eV": -0.12, "least_direct_gap_slope_with_log_volume_eV": -0.12, "hydrostatic_bulk_modulus_GPa": 22.0}, "structure": {"cell": {"a": 5.175, "c": 9.996}, "sites": [["Ca", "2c", "1/3", "2/3", 0.25], ["Pt", "2b", 0, 0, 0], ["F", "12i", -0.0024, 0.3013, 0.1148]], "relaxed_in": "r²SCAN", "starting_structure": "a calculated one from the Alexandria database"}, "ground_state": {"method": "r²SCAN", "program": "dft", "energy_above_hull_meV_per_atom": 0, "band_gap_eV": 3.16, "band_gap_with_spin_orbit_eV": 2.99, "magnetic_order": "none"}, "notes_on_the_results": {"notes": ["With 2% less and more volume (steps of 0.02 in ln V), and the shape and atoms relaxed, the pressure changes by +0.51 and −0.37 GPa, which is a bulk modulus of 22.0 GPa. Each 1% of volume changes a by 0.49% and c by 0.01%.", "The r²SCAN gap changes by +4 meV when squeezed and by −1 meV when stretched, so dE/d ln V is −0.12 eV and dE/dP is 5.3 meV per GPa. The two sides differ, so that slope is rough.", "The gap stays direct, so the least direct gap has nearly the same slope.", "A slope of under 1 eV in the volume is within the method's error, so even its sign is unsure."]}, "run_times": {"this_property": ["r²SCAN relaxation in a fixed cell, 5 runs (16 atoms, 196 k-points): from 6 s (1 step) to 14 s (5 steps) on 16 vCPUs (AMD EPYC), summing to 44 s.", "r²SCAN single point with band energies, 3 runs (16 atoms, 48 k-points, bands at 30 k-points): 11 to 12 s each on 4 vCPUs (AMD EPYC), summing to 35 s.", "Together these used 14 vCPU-minutes."]}}